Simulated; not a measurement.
{"formula": "KMg4(PO4)3", "space_group": "Pnnm", "property": "orbital make-up of the electronic states", "method": {"name": "r²SCAN, with Löwdin's projections of the states", "program": "our DFT code", "known_error": "In our tests on 61 crystals, our DFT code and VASP agreed within 0.05 eV on a centre and 1 point on a share nine times in ten, but another choice of orbitals often changes a share by 10 to 60% of itself, and typically moves a centre by 0.1 eV, or by 0.3 for an early metal's d and 0.7 for a metal's p."}, "notes": ["Our DFT code projects the states on free atoms' orbitals, made orthogonal by Löwdin's method, and our own script averages over energy, so counts and shares are approximate.", "A shell's centre is the mean energy of the middle 80% of its filled states, over all its element's atoms, and its marks are the means around their 10% and 90% points. Its count includes its share of the bonds, so a formally empty shell has one too.", "What a shell has below the lowest energy that is counted, as in the 2s bands of N, O and F, is left out, so its count can be short.", "Energies are from the valence-band top, and states are counted down to −12 eV, or −17 for K 3p. A shell may have gaps between its marks, so its centre is a mean and needn't be a level. Weight in a distant band can pull a mark far out, and the centre too.", "The shares of the highest filled and the lowest empty state are means over any states that are degenerate with them. Those within 0.3 eV can differ, since a flatter band nearby can outweigh that state.", "The remaining notes are on the crystal's structure and ground state.", "The gap in r²SCAN is typically 20 to 30% too narrow, by our tests."], "caution": "Some of these results are doubtful; see the notes after them.", "values": {"filled_shells": {"K 3p": {"electrons_per_atom": 6.0, "centre_eV": -10.91, "lower_mark_eV": -11.0, "upper_mark_eV": -10.8}, "P 3p": {"electrons_per_atom": 1.0, "centre_eV": -4.86, "lower_mark_eV": -5.8, "upper_mark_eV": -2.6}, "O 2p": {"electrons_per_atom": 5.2, "centre_eV": -2.58, "lower_mark_eV": -5.9, "upper_mark_eV": -0.3}}, "shares_within_0.3_eV_of_the_valence_band_top_percent": {"O 2p": 98, "the rest": 2}, "shares_within_0.3_eV_of_the_conduction_band_bottom_percent": {"O 2p": 3, "P 3p": 1, "the rest": 96}, "shares_of_the_highest_filled_state_percent": {"O 2p": 99, "the rest": 1}, "shares_of_the_lowest_empty_state_percent": {"P 3p": 1, "O 2p": 1, "the rest": 98}}, "structure": {"cell": {"a": 9.554, "b": 16.392, "c": 6.153}, "sites": [["K", "4g", 0.1979, 0.0358, 0], ["Mg", "4g", 0.0374, 0.5913, 0], ["Mg", "4g", 0.4814, 0.6423, 0], ["Mg", "8h", 0.25, 0.798, 0.2463], ["P", "4g", 0.0436, 0.2222, 0], ["P", "4g", 0.2919, 0.4635, 0], ["P", "4g", 0.4538, 0.166, 0], ["O", "4g", 0.1068, 0.3107, 0], ["O", "4g", 0.1172, 0.7728, 0], ["O", "4g", 0.1329, 0.4791, 0], ["O", "4g", 0.3631, 0.5458, 0], ["O", "4g", 0.3832, 0.2541, 0], ["O", "4g", 0.385, 0.821, 0], ["O", "8h", 0.0924, 0.6214, 0.2968], ["O", "8h", 0.101, 0.1834, 0.2076], ["O", "8h", 0.1629, 0.9104, 0.3028]], "relaxed_in": "r²SCAN", "starting_structure": "a calculated one from the Materials Project"}, "ground_state": {"method": "r²SCAN", "program": "our DFT code", "energy_above_hull_meV_per_atom": 0, "magnetic_order": "none"}, "notes_on_the_results": {"notes": ["The highest energy at which K 3p holds most of the states is −10.83 eV, and the next band begins 2.50 eV above that.", "The rest of the states lies in shells that aren't named, such as most elements' outer s, or in no orbital, as between the atoms. At the conduction-band bottom it is so large that the named shells are a poor description. Most metals' empty p shells aren't projected on, so their neighbours' counts and shares take in part of that weight."]}, "run_times": {"this_property": ["Our DFT code, r²SCAN single point with density of states (80 atoms, 36 k-points, 216-point k-mesh for the density of states): 3.9 min on 16 vCPUs (AMD EPYC)."]}}